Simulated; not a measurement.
{"formula": "Y6IrCl10", "space_group": "P-1", "property": "Mössbauer parameters", "of": {"nucleus": "193Ir"}, "method": {"name": "r²SCAN+rVV10", "program": "dft", "known_error": "These runs use the DFT code's usual PAW data, as the ground state did."}, "notes": ["The hyperfine field rests on the calculated magnetic order, leaves out its orbital and dipolar parts, which can be as large, and isn't given as a value. It has hardly been tested at this nucleus, and may be several times off.", "Spin–orbit coupling is left out, which can move the gradients at and beside Ir. In our tests it moved some heavy elements' by next to nothing, and Bi's in Bi₂Se₃ by over half.", "The gradients are those of the magnetic state, whose order, uneven filling of the orbitals or slight distortion can give a site a gradient or an asymmetry that the structure's symmetry forbids.", "The remaining notes are on the crystal's structure and ground state.", "Without a U, r²SCAN+rVV10 can turn an insulating oxide or halide with moments into a metal.", "r²SCAN+rVV10 can give a metal moments that are too large, or that the real one lacks, and can choose the wrong order."], "values": {"sites": {"Ir": {"isomer_shift_mm_per_s": 3.69, "quadrupole_splitting_mm_per_s": 7.55, "Vzz_1e21_V_per_m2": 48.8, "asymmetry": 0.14, "Vzz_axis": "at 27° to its shortest bond (to Y)", "contact_hyperfine_field_T": null}}}, "structure": {"cell": {"a": 7.027, "b": 8.723, "c": 8.774, "alpha": 110.49, "beta": 97.06, "gamma": 107.26}, "sites": [["Y", "2i", 0.021, 0.6863, 0.8959], ["Y", "2i", 0.1384, 0.0526, 0.7455], ["Y", "2i", 0.3852, 0.1545, 0.1994], ["Ir", "1a", 0, 0, 0], ["Cl", "2i", 0.0959, 0.374, 0.8326], ["Cl", "2i", 0.1936, 0.733, 0.638], ["Cl", "2i", 0.2562, 0.0839, 0.4605], ["Cl", "2i", 0.3716, 0.4743, 0.2874], ["Cl", "2i", 0.4445, 0.8232, 0.0787]], "relaxed_in": "r²SCAN+rVV10", "starting_structure": "a guess, made by putting other elements into another crystal's structure, and relaxing or resizing it with learned potentials"}, "ground_state": {"method": "r²SCAN+rVV10", "program": "dft", "energy_above_hull_meV_per_atom": 0, "magnetic_order": "ferromagnetic"}, "notes_on_the_results": {"notes": ["The parameters are for atoms at rest. Velocities are for the γ ray of 73 keV. The splitting has the sign of eQVzz, for the ground level's tabulated quadrupole moment Q of +751 mb (Stone, IAEA, INDC(NDS)-0833, 2021).", "At Ir the calculation gives a contact hyperfine field of −26.8 T, counted as positive along the crystal's net spin moment.", "By Löwdin's projections in the DFT code, Ir's d orbitals hold 7.91 electrons, and dxy + dx²−y² − (dxz + dyz)/2 − dz² is −0.02, with z along the axis of Vzz. These counts move charge from anions to cations, so they compare only between sites with like neighbours, and to about 0.03 electron. A positive imbalance makes Vzz more positive, but uneven p orbitals, which aren't counted, often outweigh it.", "The isomer shift is against Ir metal, from the density at the nucleus by a straight line that is fitted to the measured shifts of 7 sites. So few sites make the known error itself unsure, and five of them are complex ions, which we calculated in salts of our own choice.", "The remaining notes are on the crystal's structure and ground state.", "The ground state's Fermi level lies about 0.2 eV below a gap of about 0.8 eV, with 1 hole between them for every 17 atoms.", "Spin–orbit coupling takes the ground state's density of states at the Fermi level from 0.09 to 0.12 per eV per atom."]}, "run_times": {"this_property": ["r²SCAN+rVV10 single point with electric field gradients (17 atoms, 420 k-points, spin-polarised): 6.6 min on 16 vCPUs (Intel Xeon).", "r²SCAN+rVV10 single point with electric field gradients on a coarser k-mesh as a check (17 atoms, 210 k-points, spin-polarised): 2.5 min on 16 vCPUs (Intel Xeon).", "r²SCAN+rVV10 single point (17 atoms, 210 k-points, spin-polarised): 1.7 min on 16 vCPUs (AMD EPYC).", "Together these used 2.9 vCPU-hours."]}}